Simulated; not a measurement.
{"formula": "Ti", "space_group": "P6_3/mmc", "property": "relaxed structure and ground state", "method": {"name": "optB88-vdW", "program": "VASP 6.6.1", "in_general": "The crystal is relaxed with density functional theory in VASP, a plane-wave PAW code, using optB88-vdW, a nonlocal van der Waals functional, with spin. DFT starts from a learned potential's guess (PET-MAD or PET-OMat) where that lies near the starting structure, and from the starting structure too where the guess goes far. A few collinear magnetic orders are tried wherever a moment survives, and the relaxation keeps the starting symmetry unless such an order lowers it. All this is at 0 K, for perfectly ordered crystals, without zero-point energy, spin–orbit coupling or a Hubbard U. VASP gives the energies, forces and stresses, and our own optimiser moves the atoms and the cell, with the stress corrected for the finite cutoff."}, "values": {"volume_Å3_per_atom": 17.06, "density_g_per_cm3": 4.66, "formation_energy_eV_per_atom": 0.0, "band_gap_eV": 0.0, "magnetic_order": "none"}, "structure": {"cell": {"a": 2.92, "c": 4.62}, "sites": [["Ti", "2c", "1/3", "2/3", 0.25]], "relaxed_in": "optB88-vdW", "starting_structure": "a measured one from the Crystallography Open Database", "before_relaxation": {"space_group": "P6_3/mmc", "cell": {"a": 2.95, "c": 4.686}, "sites": [["Ti", "2c", "1/3", "2/3", 0.25]]}}, "measured": ["Measured at an unlisted temperature: a = 2.950 Å and c = 4.686 Å (Acta Geologica Sinica 87, 1275, 2013; COD 9017383). The relaxed volume is 3.4% smaller."], "notes_on_the_results": {"notes": ["Relaxed Ti: space group P6_3/mmc, 2 atoms in the primitive cell, 17.06 Å³ per atom, 4.66 g/cm³", "Neighbours: Ti has 12 Ti (6 at 2.86 and 6 at 2.92 Å) [anticuboctahedron].", "Formation energy: 0.000 eV per atom, from hcp Ti (space group P6_3/mmc).", "Magnetism: no moments. No lower state came from starting with parallel or opposed spins.", "Band gap (optB88-vdW): none, so it is a metal. The density of states at the Fermi level, averaged over about 0.1 eV, is 0.97 per eV per atom."]}, "run_times": {"this_calculation": ["VASP, optB88-vdW single point, 7 runs (light settings): from 15 s (2 atoms, 1,352 k-points) to 84 s (4 atoms, 784 k-points, spin-polarised) on 16 vCPUs, summing to 4.1 min.", "The learned potential PET-OMat, finite-difference Hessian to precondition DFT's relaxation, 2 runs (2 atoms): 9 to 11 s each on 4 vCPUs (Intel Xeon).", "VASP, optB88-vdW relaxation, 2 runs (2 atoms): 64 s (1,764 k-points, 4 steps) and 95 s (3,888 k-points, 3 steps) on 16 vCPUs.", "VASP, optB88-vdW single point with band energies (2 atoms, 1,764 k-points, bands at 259 k-points): 36 s on 16 vCPUs (AMD EPYC).", "Together these used 2.0 vCPU-hours."]}}